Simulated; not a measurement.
{"material": "Ni(111) on HfGeO₄(001) (scheelite structure)", "family": "metal films on oxides and halides", "design": {"metal": "Ni(111)", "substrate": "HfGeO4(001)"}, "interface": "Ni(111) on HfGeO₄(001) (scheelite structure)", "metal_structure": "fcc", "model": "A clean film on a clean face, at 0 K. It is strained to a common cell with at least six of its atoms to a layer, and never to a smaller one or a multiple of that, even where the two lattices match, so it usually meets the face at many different sites. The work of adhesion is the work to part them, or twice the metal's surface energy if that is less. The contact angle follows from it by the Young–Dupré equation.", "method": "r²SCAN+rVV10 with PAW at 450 eV, in the DFT code. The learned potential PET-MAD searched for the face's reconstruction and the film's placing, and DFT relaxed the lowest that it found, with the ceramic's lower half held and the film's outer layers rigid. There is no dipole correction. Each material's crystal and surface energy, and an insulator's band edges, were calculated once beforehand, and aren't among this design's timed runs.", "check_against_measurements": {"summary": "The work of adhesion was compared with published wetting, mostly read at second hand (Harding 1970, Ogino 1973, Li 1992, Gladkikh 2015, and others). Nearly all is of liquid drops, whose works were divided by 0.78, the median ratio of the liquids' measured tensions to the calculated surface energies. On 46 pairs, changes were 0.73 J/m² off, against 0.84 for predicting none, but changes of substrate alone were no better than predicting none, and Fe, Co and Ni on silica came out about 1 J/m² too low. So the least change is supported only for a change of metal. A single contact angle, fitted to all pairs, does better, at 0.60. Pairs that reacted in the laboratory were left out, though some are allowed here, such as Ti on MgO. The angle was not scored, and the height and the barrier are unchecked. Three pairs that were found later, on Y₂O₃ and BaTiO₃, were missed by 0.4 to 0.6 J/m², and leave those figures nearly as they are. Only 16 of the listed crystals were compared, so the rest are unchecked, as are films of Sb, Bi and compounds.", "properties": {"work of adhesion": {"bar": "missed, with an error in a change of 0.73 J/m² where at most 0.45 was allowed, and 73% of signs right where 80% were needed", "least_change_taken_as_resolved": "0.8 J/m²"}}, "failed": {"a work of adhesion's change between two substrates": "an error in a change of 0.68 J/m², against a bar of 0.45 and 0.60 for predicting no change"}}, "warnings": ["The pair was screened for reactions by a potential with no spin, which can miss this metal's."], "work_of_adhesion_J_per_m2": 1.27, "work_to_part_J_per_m2": 1.27, "work_to_part_before_sides_relax_J_per_m2": 2.1, "work_to_part_by_PET_MAD_J_per_m2": 0.99, "given_back_as_sides_relax_J_per_m2": {"film": 0.09, "ceramic": 0.74}, "contact_angle_degrees": 119, "metal_surface_energy_J_per_m2": 2.47, "ceramic_surface_energy_mean_of_both_faces_J_per_m2": 1.44, "first_layer_above_highest_ceramic_atom_angstrom": 1.92, "first_layer_to_nearest_ceramic_atom": {"Ni–O": {"least_angstrom": 1.93, "mean_angstrom": 2.48, "film_atoms": 14, "film_atoms_near_the_least": 6, "near_means_within_angstrom": 0.35}, "Ni–Hf": {"least_angstrom": 3.08, "mean_angstrom": 3.46, "film_atoms": 14, "film_atoms_near_the_least": 6, "near_means_within_angstrom": 0.35}, "Ni–Ge": {"least_angstrom": 2.32, "mean_angstrom": 3.28, "film_atoms": 14, "film_atoms_near_the_least": 1, "near_means_within_angstrom": 0.35}}, "in_the_top_angstrom_of_a_cell_of_the_bare_face": "2 O, 1 Ge and 1 Hf", "area_angstrom2": 70.4, "film_principal_strains": [0.0253, -0.0568], "angle_as_laid_between_film_shortest_in_plane_bond_and_face_shortest_repeat_degrees": 0.0, "k_mesh": [5, 2, 1], "electron_barrier_with_HSE06_edges_eV": 2.25, "ceramic_HSE06_gap_on_its_mesh_eV": 6.27, "barrier_range_over_the_middle_atoms_eV": 0.28, "barrier_definition": "The bulk's HSE06 conduction edge, lined up on the electrostatic potential at the slab's middle atoms, less the slab's r²SCAN+rVV10 Fermi level. The range is the span of those atoms' line-ups. That span is between single sites of a thin, relaxed slab, and isn't the mean's error. In 173 test designs the innermost atoms alone moved the mean by at most about 0.25 eV.", "bulk_HSE06_and_r2SCAN_edges_seconds_on_16_CPUs": 67, "crystals": ["HfGeO₄ is indexed in I41/a, with a = 4.846 Å, c = 10.479 Å, as DFT relaxed it. It started from the Crystallography Open Database's entry 1001684, which PET-MAD relaxed first."], "structure_relaxed_by_PET_MAD": {"cell_angstrom": [[4.846, 0.0, 0.0], [0.0, 14.537, 0.0], [0.0, 0.0, 28.606]], "elements": ["O", "O", "O", "O", "O", "O", "Hf", "Hf", "Hf", "Ge", "Ge", "Ge", "O", "O", "O", "O", "O", "O", "O", "O", "O", "O", "O", "O", "Ge", "Ge", "Ge", "Hf", "Hf", "Hf", "O", "O", "O", "O", "O", "O", "O", "O", "O", "O", "O", "O", "Hf", "Hf", "Hf", "Ge", "Ge", "Ge", "O", "O", "O", "O", "O", "O", "O", "O", "O", "O", "O", "O", "Hf", "Hf", "Hf", "Ge", "Ge", "Ge", "O", "O", "O", "O", "O", "O", "Ni", "Ni", "Ni", "Ni", "Ni", "Ni", "Ni", "Ni", "Ni", "Ni", "Ni", "Ni", "Ni", "Ni", "Ni", "Ni", "Ni", "Ni", "Ni", "Ni", "Ni", "Ni", "Ni", "Ni", "Ni", "Ni", "Ni", "Ni", "Ni", "Ni", "Ni", "Ni", "Ni", "Ni", "Ni", "Ni", "Ni", "Ni", "Ni", "Ni", "Ni", "Ni", "Ni", "Ni", "Ni", "Ni", "Ni", "Ni", "Ni", "Ni", "Ni", "Ni", "Ni", "Ni", "Ni", "Ni"], "positions_angstrom": [[1.046, 1.183, 5.5], [1.046, 6.029, 5.5], [1.046, 10.874, 5.5], [3.799, 3.662, 5.5], [3.799, 8.507, 5.5], [3.799, 13.353, 5.5], [2.423, 4.845, 6.467], [2.423, 9.691, 6.467], [2.423, 14.537, 6.467], [0.0, 2.422, 6.219], [0.0, 7.268, 6.219], [0.0, 12.114, 6.219], [1.24, 3.304, 7.172], [1.24, 8.15, 7.172], [1.24, 12.995, 7.172], [3.606, 1.541, 7.172], [3.606, 6.387, 7.172], [3.606, 11.232, 7.172], [3.52, 4.006, 8.188], [3.52, 8.852, 8.188], [3.52, 13.697, 8.188], [1.326, 0.839, 8.188], [1.326, 5.685, 8.188], [1.326, 10.53, 8.188], [4.846, 14.537, 9.004], [4.846, 4.846, 9.004], [4.846, 9.691, 9.004], [2.423, 2.423, 9.004], [2.423, 7.268, 9.004], [2.423, 12.114, 9.004], [4.01, 1.3, 9.866], [4.01, 6.145, 9.866], [4.01, 10.991, 9.866], [0.836, 3.546, 9.866], [0.836, 8.392, 9.866], [0.836, 13.237, 9.866], [1.598, 1.331, 10.867], [1.568, 6.15, 10.789], [1.592, 11.006, 10.782], [3.247, 3.516, 10.87], [3.253, 8.375, 10.783], [3.278, 13.231, 10.786], [4.845, 2.423, 11.677], [4.822, 7.246, 11.594], [4.869, 12.134, 11.593], [2.506, 14.568, 11.637], [2.338, 4.813, 11.643], [2.422, 9.69, 11.598], [3.851, 0.807, 12.489], [3.595, 5.717, 12.519], [3.72, 10.552, 12.461], [0.99, 4.04, 12.491], [1.122, 8.83, 12.461], [1.247, 13.668, 12.511], [1.215, 1.629, 13.701], [1.022, 6.45, 13.431], [1.159, 11.219, 13.408], [3.624, 3.219, 13.702], [3.683, 8.163, 13.413], [3.823, 12.934, 13.424], [5.007, 14.511, 14.208], [4.675, 4.872, 14.215], [4.844, 9.691, 14.154], [2.418, 2.422, 14.837], [2.355, 7.298, 14.205], [2.49, 12.084, 14.195], [1.408, 4.082, 15.112], [1.474, 8.574, 15.087], [1.536, 13.215, 15.163], [3.436, 0.774, 15.115], [3.313, 6.182, 15.189], [3.368, 10.812, 15.08], [4.158, 8.642, 17.15], [6.552, 8.639, 16.99], [5.526, 10.719, 17.161], [4.468, 12.803, 17.164], [7.976, 10.735, 16.991], [6.853, 12.828, 17.022], [5.878, 14.898, 17.167], [4.839, 16.946, 17.15], [8.325, 14.913, 16.947], [7.261, 16.948, 17.138], [6.177, 18.98, 16.952], [5.208, 6.558, 17.172], [8.627, 18.981, 17.149], [7.659, 6.536, 17.044], [3.924, 7.266, 19.124], [6.376, 7.285, 19.075], [5.314, 9.345, 19.116], [4.257, 11.416, 19.114], [7.716, 9.358, 19.049], [6.709, 11.444, 19.097], [5.645, 13.499, 19.127], [4.594, 15.564, 19.102], [8.056, 13.514, 19.049], [7.037, 15.584, 19.124], [5.998, 17.659, 19.109], [4.958, 19.723, 19.102], [8.422, 17.655, 19.138], [7.354, 19.725, 19.072], [3.715, 5.896, 21.105], [6.138, 5.896, 21.105], [5.1, 7.973, 21.105], [4.061, 10.049, 21.105], [7.523, 7.973, 21.105], [6.484, 10.049, 21.105], [5.446, 12.126, 21.105], [4.408, 14.203, 21.105], [7.869, 12.126, 21.105], [6.83, 14.203, 21.105], [5.792, 16.28, 21.105], [4.754, 18.356, 21.105], [8.215, 16.28, 21.105], [7.176, 18.356, 21.105], [3.946, 8.665, 23.106], [6.369, 8.665, 23.106], [5.331, 10.742, 23.106], [4.292, 12.818, 23.106], [7.753, 10.742, 23.106], [6.715, 12.818, 23.106], [5.677, 14.895, 23.106], [4.638, 16.972, 23.106], [8.1, 14.895, 23.106], [7.061, 16.972, 23.106], [6.023, 19.048, 23.106], [4.984, 6.588, 23.106], [8.446, 19.048, 23.106], [7.407, 6.588, 23.106]]}, "structure_relaxed_by_DFT": {"cell_angstrom": [[4.846, 0.0, 0.0], [0.0, 14.537, 0.0], [0.0, 0.0, 28.606]], "elements": ["O", "O", "O", "O", "O", "O", "Hf", "Hf", "Hf", "Ge", "Ge", "Ge", "O", "O", "O", "O", "O", "O", "O", "O", "O", "O", "O", "O", "Ge", "Ge", "Ge", "Hf", "Hf", "Hf", "O", "O", "O", "O", "O", "O", "O", "O", "O", "O", "O", "O", "Hf", "Hf", "Hf", "Ge", "Ge", "Ge", "O", "O", "O", "O", "O", "O", "O", "O", "O", "O", "O", "O", "Hf", "Hf", "Hf", "Ge", "Ge", "Ge", "O", "O", "O", "O", "O", "O", "Ni", "Ni", "Ni", "Ni", "Ni", "Ni", "Ni", "Ni", "Ni", "Ni", "Ni", "Ni", "Ni", "Ni", "Ni", "Ni", "Ni", "Ni", "Ni", "Ni", "Ni", "Ni", "Ni", "Ni", "Ni", "Ni", "Ni", "Ni", "Ni", "Ni", "Ni", "Ni", "Ni", "Ni", "Ni", "Ni", "Ni", "Ni", "Ni", "Ni", "Ni", "Ni", "Ni", "Ni", "Ni", "Ni", "Ni", "Ni", "Ni", "Ni", "Ni", "Ni", "Ni", "Ni", "Ni", "Ni"], "positions_angstrom": [[1.046, 1.183, 5.5], [1.046, 6.029, 5.5], [1.046, 10.874, 5.5], [3.799, 3.662, 5.5], [3.799, 8.507, 5.5], [3.799, 13.353, 5.5], [2.423, 4.845, 6.467], [2.423, 9.691, 6.467], [2.423, 14.537, 6.467], [0.0, 2.422, 6.219], [0.0, 7.268, 6.219], [0.0, 12.114, 6.219], [1.24, 3.304, 7.172], [1.24, 8.15, 7.172], [1.24, 12.995, 7.172], [3.606, 1.541, 7.172], [3.606, 6.387, 7.172], [3.606, 11.232, 7.172], [3.52, 4.006, 8.188], [3.52, 8.852, 8.188], [3.52, 13.697, 8.188], [1.326, 0.839, 8.188], [1.326, 5.685, 8.188], [1.326, 10.53, 8.188], [4.846, 14.537, 9.004], [4.846, 4.846, 9.004], [4.846, 9.691, 9.004], [2.423, 2.423, 9.004], [2.423, 7.268, 9.004], [2.423, 12.114, 9.004], [4.01, 1.3, 9.866], [4.01, 6.145, 9.866], [4.01, 10.991, 9.866], [0.836, 3.546, 9.866], [0.836, 8.392, 9.866], [0.836, 13.237, 9.866], [1.596, 1.324, 10.848], [1.569, 6.153, 10.77], [1.588, 10.998, 10.764], [3.25, 3.523, 10.848], [3.258, 8.384, 10.765], [3.277, 13.229, 10.768], [4.846, 2.423, 11.724], [4.822, 7.249, 11.617], [4.869, 12.132, 11.615], [2.502, 14.565, 11.639], [2.343, 4.817, 11.64], [2.422, 9.69, 11.608], [3.859, 0.786, 12.46], [3.588, 5.728, 12.51], [3.719, 10.556, 12.448], [0.987, 4.059, 12.462], [1.124, 8.825, 12.446], [1.257, 13.655, 12.507], [1.202, 1.632, 13.64], [1.017, 6.444, 13.411], [1.16, 11.202, 13.377], [3.643, 3.213, 13.637], [3.686, 8.177, 13.381], [3.83, 12.936, 13.407], [5.012, 14.519, 14.224], [4.68, 4.861, 14.226], [4.846, 9.69, 14.178], [2.425, 2.422, 14.816], [2.363, 7.292, 14.171], [2.486, 12.084, 14.165], [1.447, 4.089, 15.027], [1.487, 8.559, 15.042], [1.522, 13.178, 15.147], [3.397, 0.753, 15.024], [3.324, 6.199, 15.16], [3.362, 10.823, 15.046], [4.149, 8.642, 17.162], [6.542, 8.634, 16.984], [5.518, 10.714, 17.163], [4.465, 12.797, 17.162], [7.957, 10.729, 16.99], [6.857, 12.827, 17.04], [5.874, 14.909, 17.156], [4.822, 16.947, 17.108], [8.315, 14.888, 16.917], [7.254, 16.951, 17.134], [6.17, 19.002, 16.918], [5.204, 6.566, 17.171], [8.628, 18.979, 17.152], [7.648, 6.538, 17.056], [3.942, 7.258, 19.126], [6.383, 7.261, 19.079], [5.333, 9.338, 19.119], [4.282, 11.409, 19.117], [7.742, 9.337, 19.064], [6.721, 11.423, 19.076], [5.672, 13.499, 19.127], [4.618, 15.559, 19.089], [8.093, 13.494, 19.056], [7.057, 15.563, 19.117], [6.002, 17.641, 19.101], [4.967, 19.713, 19.096], [8.436, 17.634, 19.131], [7.369, 19.698, 19.073], [3.751, 5.875, 21.117], [6.174, 5.875, 21.117], [5.136, 7.952, 21.117], [4.097, 10.028, 21.117], [7.559, 7.952, 21.117], [6.52, 10.028, 21.117], [5.482, 12.105, 21.117], [4.444, 14.182, 21.117], [7.905, 12.105, 21.117], [6.866, 14.182, 21.117], [5.828, 16.259, 21.117], [4.79, 18.335, 21.117], [8.251, 16.259, 21.117], [7.212, 18.335, 21.117], [3.982, 8.644, 23.118], [6.405, 8.644, 23.118], [5.367, 10.72, 23.118], [4.328, 12.797, 23.118], [7.789, 10.72, 23.118], [6.751, 12.797, 23.118], [5.713, 14.874, 23.118], [4.674, 16.951, 23.118], [8.136, 14.874, 23.118], [7.097, 16.951, 23.118], [6.059, 19.027, 23.118], [5.02, 6.567, 23.118], [8.482, 19.027, 23.118], [7.443, 6.567, 23.118]]}, "run_times": ["search of a film's placings with PET-MAD (128 atoms): 120 s on 16 vCPUs (AMD EPYC).", "r²SCAN+rVV10 relaxation of a slab (128 atoms): 1,478 s on 60 vCPUs (Intel Xeon).", "r²SCAN+rVV10 relaxation of a slab, 4 runs (56 to 72 atoms): 80 to 744 s each on 16 vCPUs (AMD EPYC, Intel Xeon).", "r²SCAN+rVV10 levels of a slab (128 atoms): 198 s on 60 vCPUs (Intel Xeon)."]}